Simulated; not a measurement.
{"formula": "La2MgZn3", "space_group": "P-3m1", "property": "orbital make-up of the electronic states", "method": {"name": "r²SCAN, with Löwdin's projections of the states", "program": "our DFT code", "known_error": "In our tests on 61 crystals, our DFT code and VASP agreed within 0.05 eV on a centre and 1 point on a share nine times in ten, but another choice of orbitals often changes a share by 10 to 60% of itself, and typically moves a centre by 0.1 eV, or by 0.3 for an early metal's d and 0.7 for a metal's p."}, "notes": ["Our DFT code projects the states on free atoms' orbitals, made orthogonal by Löwdin's method, and our own script averages over energy, so counts and shares are approximate.", "A shell's centre is the mean energy of the middle 80% of its filled states, over all its element's atoms, and its marks are the means around their 10% and 90% points. Its count includes its share of the bonds, so a formally empty shell has one too.", "In our tests against measurement (in arXiv:1505.05245 and arXiv:2007.11150), r²SCAN put the d states of Zn and Cd 1.6 to 3.2 eV too high.", "Energies are from the Fermi level, and states are counted down to −12 eV, or −17 for La 5d and Zn 3d. A shell may have gaps between its marks, so its centre is a mean and needn't be a level. Weight in a distant band can pull a mark far out, and the centre too.", "Densities of states are of both spins, and are converged to about 5%, except beside narrow peaks and in dips. Those at the Fermi level are averaged over about 0.1 eV, so beside a steep edge they take in its tail.", "The rest of the states lies in shells that aren't named, such as most elements' outer s, or in no orbital, as between the atoms. Most metals' empty p shells aren't projected on, so their neighbours' counts and shares take in part of that weight.", "The d shell of La is wide enough to take in part of the neighbours' states, so its weight in the filled states and at the Fermi level can be too high.", "The f shell of La is empty in the free atom, so its count is mixed in from other states, and its weight in the filled states and at the Fermi level depends much on the projection."], "values": {"filled_shells": {"La 5d": {"electrons_per_atom": 3.1, "centre_eV": -1.73, "lower_mark_eV": -4.5, "upper_mark_eV": -0.3}, "La 4f": {"electrons_per_atom": 0.2, "centre_eV": -1.01, "lower_mark_eV": -4.4, "upper_mark_eV": -0.1}, "Zn 3d": {"electrons_per_atom": 9.9, "centre_eV": -7.27, "lower_mark_eV": -7.4, "upper_mark_eV": -7.2}}, "states_at_the_fermi_level_per_eV_per_atom": 0.64, "mean_states_per_eV_per_atom_in_ranges_from_the_fermi_level": {"−1.5 to 0 eV": 0.64, "−0.3 to 0 eV": 0.66, "0 to 0.3 eV": 0.49, "0 to 1.5 eV": 0.6}, "shares_at_the_fermi_level_percent": {"La 5d": 61, "La 4f": 7, "Zn 3d": 1, "the rest": 31}, "states_at_the_fermi_level_per_eV_per_atom_of_its_element": {"La 5d": 1.17, "La 4f": 0.13, "Zn 3d": 0.012}}, "structure": {"cell": {"a": 5.063, "c": 12.853}, "sites": [["La", "1a", 0, 0, 0], ["La", "1b", 0, 0, 0.5], ["La", "2d", "1/3", "2/3", 0.1862], ["Mg", "2d", "1/3", "2/3", 0.6595], ["Zn", "2c", 0, 0, 0.2588], ["Zn", "2d", "1/3", "2/3", 0.4197], ["Zn", "2d", "1/3", "2/3", 0.9016]], "relaxed_in": "r²SCAN", "starting_structure": "a guess, made by putting other elements into a known structure and scaling its cell"}, "ground_state": {"method": "r²SCAN", "program": "our DFT code", "energy_above_hull_meV_per_atom": 36, "magnetic_order": "none"}, "notes_on_the_results": {"notes": ["Within 1.5 eV of the Fermi level the density of states, per eV and atom and averaged over about 0.1 eV, is highest (0.98) at the upper end of that range. Within 1.5 eV of the Fermi level it is lowest (0.39) at −1.45 eV."]}, "run_times": {"this_property": ["Our DFT code, r²SCAN single point with density of states (12 atoms, 192 k-points, 1,125-point k-mesh for the density of states): 20 s on 16 vCPUs (AMD EPYC)."]}}